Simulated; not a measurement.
{"formula": "GeSe", "space_group": "Pnma", "property": "the electronic and static permittivities, Born charges and optical vibrations at Γ", "method": {"name": "the dielectric response, starting from the crystal as relaxed in revPBE", "program": "our DFT code", "run_in": "revPBE", "as_run": ["Our DFT code calculated the response to a field and the vibrations at Γ by perturbation theory in revPBE, for the relaxed crystal."], "by_quantity": ["birefringence: revPBE, of the electrons alone, at long wavelengths; in size", "refractive index: revPBE, of the electrons alone, at long wavelengths"], "in_general": "Perturbation theory gives the electronic permittivity and, except in most magnets, the Born charges. Where it can't take the ground state's functional, another stands in. Harmonic vibrations give the ions' part. Against measurements, r²SCAN's electronic permittivity was typically 5% off (HSE06's 2%), at worst 31% high or 66% low, and the top frequency 3%. Across 120 crystals, r²SCAN's static permittivity was typically 4% off below 20, and 21% above. Our DFT code gives the electrons' response and force constants. A repeat uses VASP. Our own scripts take slopes where runs give only forces or Berry phases, impose symmetry and sum rules, find the modes, and apply Gonze and Lee's formulas.", "caveats": ["In our tests r²SCAN's ε∞ was 7% above measurement in GaAs, but 29% in Cu₂O, whose band edge has d states."]}, "notes": ["Our DFT code calculated the response to a field and the vibrations at Γ by perturbation theory in revPBE, for the relaxed crystal."], "caution": "Some of these results are doubtful; see the notes after them.", "values": {"electronic_permittivity": 6.91, "static_permittivity": 11.0, "refractive_index": 2.629, "birefringence": 1.47, "lowest_optical_vibration_at_Γ_in_cm⁻¹": 1, "highest_vibration_at_Γ_without_the_longitudinal_shift_in_cm⁻¹": 230, "highest_vibration_at_Γ_with_the_longitudinal_shift_in_cm⁻¹": 230}, "structure": {"cell": {"a": 16.918, "b": 3.909, "c": 4.646}, "sites": [["Ge", "4c", 0.1749, 0.25, 0.1997], ["Se", "4c", 0.3227, 0.25, 1.0784]], "relaxed_in": "revPBE", "starting_structure": "a measured one from the Crystallography Open Database"}, "notes_on_the_results": {"notes": ["Electronic permittivity ε∞, with the ions held: 2.48 along a, 9.28 along b and 8.97 along c, with a mean of 6.91. Well below the gap and above the vibrations, the mean gives a refractive index of 2.629, and the birefringence is 1.470. Light that passes straight through the layers has indices of 2.995 and 3.046, which differ by 0.051. In revPBE, whose gaps are usually too narrow, the least direct gap is only 1.46 eV, so the index and the figures that follow from it may be too large. In our tests r²SCAN's ε∞ was 7% above measurement in GaAs, but 29% in Cu₂O, whose band edge has d states.", "Born charges in e, as means over directions: Ge +1.93 (principal values +0.33, +2.43 and +3.02), Se −1.93 (principal values −3.02, −2.44 and −0.31).", "Static permittivity, with the ions free and the cell held: 2.57 along a, 17.4 along b and 12.9 along c, with a mean of 11.0. For a field straight across the layers it is 2.57. Of the 4.05 that the ions add to the mean, 2.72 comes from the vibration at 138 cm⁻¹ (kinetic energy 52% Ge and 48% Se) and 0.98 from that at 173 cm⁻¹ (54% Se and 46% Ge). The lowest vibration that adds 0.1 or more is at 66 cm⁻¹ (55% Se and 45% Ge), and adds 0.17. The polar vibrations' mean frequency, weighted by what each adds and taken over inverse squares, is 135 cm⁻¹.", "Optical vibrations at Γ, without the longitudinal shift, run from 1 to 230 cm⁻¹, and number 21. The lowest one's kinetic energy is 52% Se and 48% Ge, and the highest one's 52% Ge and 48% Se. With the field that a long polar wave brings, the highest frequency in any direction is 230 cm⁻¹.", "The lowest frequency is too near zero to tell whether the crystal would distort, since for such a vibration a real one under 20 cm⁻¹ can't be told from an imaginary one."], "on_the_method": {"caveats": ["In revPBE, whose gaps are usually too narrow, the least direct gap is only 1.46 eV, so the index and the figures that follow from it may be too large.", "The lowest frequency is too near zero to tell whether the crystal would distort, since for such a vibration a real one under 20 cm⁻¹ can't be told from an imaginary one.", "Its layers, chains or molecules are all but unbound in this functional, so its volume probably depends on where the relaxation stopped."]}}, "run_times": {"this_calculation": ["Our DFT code, revPBE DFPT Γ-point phonons, permittivity and Born charges with their ground state (8 atoms, 100 k-points, 672-point k-mesh for the field's response in a reduced basis): 1.8 min on 16 vCPUs (AMD EPYC)."]}}